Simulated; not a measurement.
{"formula": "CoZn3", "space_group": "I4/mmm", "property": "altermagnetism and spin splitting", "method": {"name": "r²SCAN", "program": "dft", "known_error": "Its classing of a given order agreed with a second analysis for all 137 antiferromagnets in our tests, so it is as sure as the calculated order and structure."}, "notes": ["The remaining notes are on the crystal's structure and ground state.", "r²SCAN puts the magnetic metals Cr, Fe and Co too low in energy beside many of their compounds, so one that has been made can seem unstable, most of all where that element is among its competing phases.", "r²SCAN can give a metal moments that are too large, or that the real one lacks, and can choose the wrong order."], "caution": "The crystal's structure or ground state is in some doubt; see the notes after the results.", "structure": {"cell": {"a": 3.742, "c": 14.452}, "sites": [["Co", "4e", 0, 0, 0.1188], ["Zn", "4c", 0, 0.5, 0], ["Zn", "4d", 0, 0.5, 0.25], ["Zn", "4e", 0, 0, 0.3721]], "relaxed_in": "r²SCAN", "starting_structure": "a calculated one from the Alexandria database"}, "values": {"is_altermagnet": false, "largest_spin_moment_within_a_sphere_μB": 1.36}, "ground_state": {"method": "r²SCAN", "program": "dft", "energy_above_hull_meV_per_atom": 39, "magnetic_order": "antiferromagnetic", "kind_of_order_is_decided_in_this_method": false}, "notes_on_the_results": {"notes": ["In the calculated order, spins are opposed in all of the Co–Co pairs at 3.43 Å and in all at 3.74 Å. The real crystal's pattern can be another.", "It isn't an altermagnet, since a translation takes one spin's atoms to the other's, which makes the two spins' bands the same at every k-point. None of the orders that were searched is one.", "The remaining notes are on the crystal's structure and ground state.", "Another structure of this formula, one from the Materials Project in space group I4/mmm too but with its atoms arranged differently, lies 5 meV per atom below the crystal.", "The magnetic order is undecided, since the lowest states are too close to rank with confidence."]}}